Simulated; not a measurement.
{"formula": "LaHBrCl", "space_group": "R3m", "property": "effective masses", "method": {"name": "r²SCAN+rVV10 without spin–orbit coupling or phonons, as the bare bands' conductivity masses, averaged over each edge's carriers at 300 K", "program": "The DFT code and BoltzTraP2 26.3.1"}, "notes": ["A carrier's mass is the harmonic mean over directions.", "The distance to the next band is the least at one k-point, among the states within 0.1 eV of the edge.", "Coordinates of k are in the reciprocal axes of the conventional cell.", "The remaining notes are on the crystal's structure and ground state.", "The gap of a halide in r²SCAN+rVV10 is typically 25 to 35% too narrow, by our tests."], "caution": "Some of these results are doubtful; see the notes after them.", "structure": {"cell": {"a": 4.068, "c": 20.093}, "sites": [["La", "3a", 0, 0, 0], ["H", "3a", 0, 0, 0.3344], ["Br", "3a", 0, 0, 0.7649], ["Cl", "3a", 0, 0, 0.5798]], "relaxed_in": "r²SCAN+rVV10", "starting_structure": "a calculated one from the Alexandria database"}, "values": {"electron_mass_mₑ": 5.3, "electron_masses_by_direction_mₑ": {"in the ab plane": 4.0, "along c": 17}, "electron_density_of_states_mass_mₑ": 9.9, "effective_density_of_conduction_states_at_300_K_per_cm3": 7.8e+20, "conduction_bottom_at": "zone-boundary point k = (0, 0, 1.5)", "distance_to_the_next_conduction_band_eV": 0.09, "hole_mass_mₑ": 2.6, "hole_masses_by_direction_mₑ": {"in the ab plane": 2.1, "along c": 5.0}, "hole_density_of_states_mass_mₑ": 10, "effective_density_of_valence_states_at_300_K_per_cm3": 8.3e+20, "valence_top_at": "near k = (0.03, 0.07, 1.47)", "distance_to_the_next_valence_band_eV": 0.56}, "ground_state": {"method": "r²SCAN+rVV10", "program": "dft", "energy_above_hull_meV_per_atom": 0, "magnetic_order": "none"}, "notes_on_the_results": {"on_the_method": {"known_error": "We have no test on bands as narrow as its electrons', whose masses depend strongly on the functional, and whose real carriers often hop as small polarons, while in our tests the holes' masses of nine semiconductors were 13% off HSE06's."}}, "run_times": {"this_property": ["r²SCAN+rVV10 single point with band energies, 6 runs (4 atoms, 108 k-points): from 6 s (bands at 1 k-point) to 14 s (bands at 320 k-points) on 4 vCPUs (AMD EPYC), summing to 67 s.", "BoltzTraP2, band interpolation and Boltzmann transport (4 atoms, 7 bands, 565 irreducible k-points): 9 s on 4 vCPUs (AMD EPYC).", "Together these used 5.1 vCPU-minutes."]}}